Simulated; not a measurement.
{"formula": "HgB2F6", "space_group": "C2/c", "property": "refractive index and optical absorption", "method": {"name": "r²SCAN+rVV10 by independent particles, moved to HSE06's gap, without excitons, local fields, phonons or spin–orbit coupling", "program": "dft", "known_error": "In our tests on 54 crystals with direct gaps over 1.2 eV, it missed the refractive index measured below the gap by 3% on average, while Abbe numbers were about a quarter too high, and absorption near the edge was often only half the measured."}, "notes": ["Local fields would lower the index and the absorption most for light polarised perpendicular to its chains. If p, d or f levels of Hg form a band edge, spin–orbit coupling mixes them, which can brighten a weak or forbidden transition, though not one that parity forbids, and can shrink the spread between polarisations.", "The onsets share the error of HSE06's gap. In our tests on 150 semiconductors to which it gave 1 to 4 eV, HSE06 missed the measured gap by 0.3 eV on average, and was up to about 1 eV too narrow in ionic ones.", "Coordinates of k are in the reciprocal axes of the conventional cell.", "The remaining notes are on the crystal's structure and ground state.", "The gap of a halide in r²SCAN+rVV10 is typically 25 to 35% too narrow, by our tests."], "caution": "The crystal's structure or ground state is in some doubt; see the notes after the results.", "structure": {"cell": {"a": 12.439, "b": 11.151, "c": 4.599, "beta": 106.97}, "sites": [["Hg", "4e", 0, 0.1026, 0.25], ["B", "8f", 0.1649, 0.3891, 0.0043], ["F", "8f", 0.1193, 0.3175, 0.7762], ["F", "8f", 0.1052, 0.4295, 0.1789], ["F", "8f", 0.2281, 0.0833, 0.9289]], "relaxed_in": "r²SCAN+rVV10", "starting_structure": "a calculated one from the Alexandria database"}, "values": {"refractive_index_at_long_wavelengths": 1.59, "electronic_permittivity": 2.52, "refractive_index_at_589_nm": 1.64, "refractive_index_at_589_nm_by_polarisation": {"nearly perpendicular to the bc plane": 1.55, "along b": 1.66, "at 4° from c": 1.7}, "birefringence_at_long_wavelengths": 0.109, "birefringence_at_589_nm": 0.147, "abbe_number": 16, "onset_of_direct_absorption_at_1_per_μm_eV": 3.85, "onset_above_band_gap_eV": 0.11, "onset_of_direct_absorption_at_10_per_μm_eV": 4.38, "direct_absorption_at_589_nm_per_μm": 0, "efficiency_of_an_ideal_solar_cell_0.5_μm_thick_by_direct_absorption_percent": 0.2}, "ground_state": {"method": "r²SCAN+rVV10", "program": "dft", "energy_above_hull_meV_per_atom": 72, "magnetic_order": "none"}, "notes_on_the_results": {"notes": ["Every transition is moved up by 0.36 eV, which makes the least direct gap 3.81 eV, as in HSE06. The band gap in HSE06 is 3.74 eV, and without phonons nothing is absorbed between the two.", "The transition across r²SCAN+rVV10's least direct gap, at the zone-boundary point k = (1, 0, 0), is forbidden or nearly so: its Kane energy 2|p|²/m is under 0.01 eV. The first transition at that point whose mean Kane energy is 1 eV or more lies 1.13 eV higher.", "Some polarisation reaches 1 per μm at 3.81 eV, and at 4.27 eV all of them do, a spread of 0.45 eV. The first polarisation lies along b and the last at 37° from c, 90° apart.", "Up to 11 eV, the mean ε₂, smoothed by 0.1 eV, has peaks of 3.0 at 4.5 eV, 4.4 at 5.2 eV, 2.2 at 6.4 eV and 0.79 at 8.7 eV.", "The remaining notes are on the crystal's structure and ground state.", "The crystal's relaxation moved far from the starting structure."]}, "run_times": {"this_property": ["HSE06 single point with band energies (18 atoms, 24 k-points, bands at 3 k-points): 34 s on 16 vCPUs (Intel Xeon).", "r²SCAN+rVV10 single point with independent-particle optics (18 atoms, 75 k-points, 130 bands, k·p interpolation between the k-points): 26 s on 16 vCPUs (Intel Xeon).", "r²SCAN+rVV10 single point with independent-particle optics (18 atoms, 75 k-points, 1 k-point for the optics, 31 empty bands): 10 s on 16 vCPUs (Intel Xeon).", "Together these used 19 vCPU-minutes."]}}